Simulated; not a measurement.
{"formula": "NiCrO4·H2O", "space_group": "C2/c", "property": "altermagnetism and spin splitting", "method": {"name": "r²SCAN+U (U = 2.4 eV on Ni and 1 eV on Cr)", "program": "dft", "known_error": "Its classing of a given order agreed with a second analysis for all 137 antiferromagnets in our tests, and r²SCAN overstated the largest splitting by 40% in the one metal that we set against photoemission (Yang et al., arXiv:2405.12575)."}, "notes": ["These values belong to the calculated collinear order, which may well not be the real one, and another order would have others.", "In the calculated order, spins are opposed in all of the Ni–Ni pairs at 3.80 Å and in none at 5.32 Å. The real crystal's pattern can be another.", "The remaining notes are on the crystal's structure and ground state.", "In our tests on oxides of divalent Mn or Ni, the gap in r²SCAN with a U was mostly too narrow, by up to 1.8 eV.", "r²SCAN+U can choose the wrong magnetic order, or give one to a crystal that really has none."], "values": {"is_altermagnet": true, "largest_spin_moment_within_a_sphere_μB": 1.67, "wave_type": "d", "mean_splitting_in_the_top_1_eV_of_filled_states_eV": 0.05, "mean_splitting_in_the_bottom_1_eV_of_empty_states_eV": 0.052, "largest_splitting_in_those_filled_states_eV": 0.287, "is_clearly_below_other_sorts_of_order": null, "best_other_order_less_best_altermagnet_meV_per_magnetic_atom": 1.7}, "structure": {"cell": {"a": 6.882, "b": 8.118, "c": 7.603, "beta": 116.98}, "sites": [["Ni", "4a", 0, 0, 0], ["Cr", "4e", 0, 0.3297, 0.25], ["O", "4e", 0, 0.8765, 0.25], ["O", "8f", 0.1154, 0.2132, 0.1453], ["O", "8f", 0.1898, 0.4435, 0.4163], ["H", "8f", 0.1292, 0.1966, 0.8007]], "relaxed_in": "r²SCAN+U (U = 2.4 eV on Ni and 1 eV on Cr)", "starting_structure": "a calculated one from the Open Quantum Materials Database"}, "ground_state": {"method": "r²SCAN+U", "program": "dft", "energy_above_hull_meV_per_atom": 0, "magnetic_order": "antiferromagnetic"}, "notes_on_the_results": {"notes": ["It is an altermagnet, of d-wave type. No translation or inversion takes one spin's atoms to the other's, but a twofold rotation does. So the two spins' bands are split, with a sign that changes across two surfaces through Γ. Of the orders that were searched, the best that isn't an altermagnet lies 1.7 meV per Ni higher. That compares the best order of each sort on the structure and k-points of the search's rougher runs, and so leaves out what each gains by relaxing. An order that alternates from cell to cell is no altermagnet. For each of the 5 distinct ways to double the cell, the one that is most like this order was also run, with no atom moved from this order's own relaxed structure. The lowest of those, which alternates across the (110) planes, lies 1.8 meV per Ni higher. The energy that is given for the best other order counts the lowest of the doubled cells too.", "The splittings leave out spin–orbit coupling, and are between each band and the same band of the other spin at its k-point. A mean splitting is over a mesh of 1,009 k-points that is skewed to keep off the planes where symmetry allows no splitting. The largest splitting found in the top 1 eV of the filled states is 0.29 eV, between −0.29 and 0.00 eV from the valence top, at the zone-boundary point k = (0.5, 0.5, −0.5). Bands are paired in order of energy, which understates a splitting where they cross. Here k is in the reciprocal axes of the conventional cell."]}, "run_times": {"this_property": ["r²SCAN+U single point with band energies, 2 runs (18 atoms, 243 k-points, bands at 252 k-points, spin-polarised): 42 to 47 s each on 16 vCPUs (Intel Xeon).", "r²SCAN+U single point, 6 runs (spin-polarised): from 10 s (18 atoms, 144 k-points) to 94 s (36 atoms, 72 k-points) on 16 vCPUs, summing to 5.6 min.", "Together these used 1.9 vCPU-hours."]}}